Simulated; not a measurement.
{"film": "amorphous In–Ga–Zn oxide (In:Ga:Zn = 2:3:1)", "defect": "one added H", "method": "Plane-wave PAW DFT in VASP 6.6.1, with the potentials In_d, Ga_d_GW, Zn, O and H, at 450 eV, in a periodic amorphous cell of about 72 metal atoms, made self-consistent at the one k-point (¼, ¼, ¼). Each run begins with a rough one in PBEsol, which in a charged cell gives a BRMIX warning, as it starts from neutral atoms. Every run is a single point at a structure that r²SCAN relaxed in our DFT code, in a cell that a learned potential had quenched. A defect's structure is a minimum from a search about one site. It needn't be the lowest there, nor its charge the stable one. The cell has one defect for about 100 O, and a uniform background cancels any charge. Its O are matched to the perfect film's by the least movement, which also names any vacant site, and a distance from the defect is from the nearest of that site and its H. r²SCAN and LAK are meta-GGAs, and HSE06 is a screened hybrid. A quadrupole coupling, as NMR sees it, is C_Q = eQV_zz/h, where V_zz is the largest principal value in size of the electric field gradient at the nucleus, with the atoms at rest and no spin. η is that tensor's asymmetry, from 0 to 1, and near 1 the sign of C_Q means little. Q is 2.85783 for ²H, −25.58 for ¹⁷O, 772 for ¹¹⁵In, 107 for ⁷¹Ga and 122 for ⁶⁷Zn, in mb (Pyykkö, Mol. Phys. 116, 1328, 2018), the last good to 8%. The cores are frozen, so their polarisation is left out. The atoms described are any H, any hydroxyl's O, the nearest metal to any H on metal and, where electrons are trapped, the nearby metal or pair of metals whose spheres gain most s electrons in r²SCAN. Beside an H, those must also match the metals that hold the electrons in our DFT code. If that leaves no O or no metal, the most changed one is added, which is that within 4 Å whose 1s level the defect moves most, up or down. In, Ga and Zn count as bonded to O within 2.65, 2.35 and 2.5 Å, and to H within 2.45, 2.2 and 2.25, and H to O within 1.3.", "film's_making": "The film is modelled by 8 cubic, periodic and stoichiometric cells of 174 atoms, with no surface and no hydrogen of their own. A learned potential cooled each from a melt, at 10 K/ps from 1,900 to 700 K, at no pressure. r²SCAN relaxed the cells to zero pressure, though a cube keeps a shear stress of about 1 GPa, and aged them: it put a vacancy (neutral, and +2) or a proton at each O, or a hydride beside each metal atom, relaxed, undid that and relaxed again, and kept any form that was over 0.04 eV lower with no O–O or metal–metal bond. A wider search can still find lower ones. A sputtered or ALD film isn't made so, and its structure may differ.", "known_errors": "Against PySCF's r²SCAN with all electrons in 11 small molecules, the gradients at In, Ga and Zn were on average 10 to 12% too small with the usual potentials, and 2 to 4% with semicore ones, which free the next s and p shells. With either they were about 4% too small at O, and 3% too large at H. In four cells of amorphous InGaZnO₄, semicore potentials raised In's by 10%, Ga's by 9% and Zn's by 4%. No value here is corrected for that. In five defects' cells with the usual potentials, a cutoff of 600 eV or four k-points moved an element's in r²SCAN by under 1% on average. No larger cell was tried, and no second code has repeated a film.", "lab_check": "Against seven measured couplings of Zn, Ga and O in crystalline oxides and hydroxides, r²SCAN's median miss was 20%, which misses our bar of 15%, LAK's 20% and HSE06's 18%. r²SCAN's were 20 to 26% too small at three Ga, 43% at the one Zn, and up to 17% too large at three O. With semicore potentials, which we tried afterwards, its median miss was 18%. We found none at In or H, or in a film.", "series": "Quadrupole couplings: added H atoms in amorphous In–Ga–Zn oxide (In:Ga:Zn = 2:3:1)", "cell": {"name": "cell 7, site 98", "atoms_with_no_defect": "In24 Ga36 Zn12 O102", "side_Å": 12.98, "film's_density_g/cm³": 5.81}, "charge": "−1", "hydrogen_is": "a hydroxyl", "atoms_within_4_Å_of_the_defect_or_described_below,_by_their_numbers_in_this_cell,_xyz_in_Å": "H 174: 0.00 0.00 0.00; O 87: 0.78 -0.60 0.20; O 112: -1.22 0.90 -0.26; Zn 62: -0.88 0.33 -2.14; Zn 61: -0.15 -1.65 1.80; In 11: 2.08 0.82 1.28; Ga 50: 1.90 -1.02 -1.44; Ga 33: -2.41 0.46 1.07; O 155: 0.21 -1.38 -2.39; O 107: 0.79 2.47 1.06; O 99: -2.11 -1.31 1.33; O 133: 0.92 -0.24 2.85; In 21: -0.60 2.93 -0.44; O 98: 1.78 0.64 -2.38; O 91: 3.30 0.12 -0.35; O 90: 1.58 -2.95 -0.80; O 77: -0.66 2.35 -2.50; In 2: -0.56 -3.26 -1.39; Ga 46: -2.54 -2.56 -0.02; O 132: -2.07 1.33 2.69; O 96: -2.80 0.20 -2.51; O 159: 1.56 -2.82 2.01; Ga 48: 3.16 1.63 -1.64", "about_this_form": ["Its H is bonded as at charge +1, and metals nearby trap the two further electrons. Except in Ga-rich films with no In, such forms nearly always lie over their site's form at +1 in HSE06, even with the Fermi level at the conduction edge.", "The film doesn't go back once this defect is undone, so its changes include a lasting rearrangement."], "nuclei": [{"nucleus": "²H of atom 174", "is": "a hydroxyl's H", "neighbours_(and_how_many_O_each_metal_has)": "nearest O at 1.008 and 1.54 Å; its O has Ga at 2.03 Å (6 O), Zn at 2.12 Å (5 O), In at 2.20 Å (6 O)", "C_Q_MHz": {"r²SCAN": 0.169, "LAK": 0.165, "HSE06": 0.17}, "η": {"r²SCAN": 0.07, "LAK": 0.07, "HSE06": 0.07}}, {"nucleus": "¹⁷O of atom 87", "is": "a hydroxyl's O", "neighbours_(and_how_many_O_each_metal_has)": "Ga at 2.03 Å (6 O), Zn at 2.12 Å (5 O), In at 2.20 Å (6 O); H at 1.008 Å", "from_the_defect_Å": 1.01, "in_the_perfect_film": "Ga at 1.83 Å (4 O), Ga at 1.99 Å (5 O), In at 2.18 Å (6 O)", "moved_from_there_Å": 0.98, "in_the_perfect_film_in_r²SCAN": {"C_Q_MHz": 3.96, "η": 0.46}, "C_Q_MHz": {"r²SCAN": -3.54, "LAK": -3.87, "HSE06": -3.54}, "η": {"r²SCAN": 0.53, "LAK": 0.48, "HSE06": 0.51}}, {"nucleus": "¹¹⁵In of atom 2", "is": "a metal with a share of the trapped electrons", "neighbours": "O at 2.12, 2.25, 2.26 and 2.37 Å; nearest metal Ga at 2.51 Å", "from_the_defect_Å": 3.59, "in_the_perfect_film": "O at 2.08, 2.09, 2.10, 2.11 and 2.16 Å; nearest metal Ga at 3.07 Å", "moved_from_there_Å": 0.97, "s_electrons_gained_in_r²SCAN": 0.17, "in_the_perfect_film_in_r²SCAN": {"C_Q_MHz": 294, "η": 0.25}, "C_Q_MHz": {"r²SCAN": -503, "LAK": -512, "HSE06": -532}, "η": {"r²SCAN": 0.69, "LAK": 0.66, "HSE06": 0.67}}, {"nucleus": "⁷¹Ga of atom 46", "is": "a metal with a share of the trapped electrons", "neighbours": "O at 1.84, 1.88 and 1.88 Å; nearest metal In at 2.51 Å", "from_the_defect_Å": 3.6, "in_the_perfect_film": "O at 1.82, 1.85, 1.88 and 1.89 Å; nearest metal Ga at 2.79 Å", "moved_from_there_Å": 0.38, "s_electrons_gained_in_r²SCAN": 0.07, "in_the_perfect_film_in_r²SCAN": {"C_Q_MHz": 17.4, "η": 0.33}, "C_Q_MHz": {"r²SCAN": -10.1, "LAK": -11.4, "HSE06": -10.5}, "η": {"r²SCAN": 0.3, "LAK": 0.22, "HSE06": 0.25}}], "other_atoms_within_4_Å": {"columns": "the atom (and its neighbours), its distance from the defect in Å, C_Q in MHz in the perfect film in r²SCAN, the same here in r²SCAN, LAK and HSE06, and η here in r²SCAN", "rows": ["O 112 (InGaZn) 1.54 4.44 -3.69 -3.53 -3.79 0.82", "Zn 62 (5 O, was 4 O) 2.34 10.2 -8.7 -9.0 -9.1 0.46", "Zn 61 (5 O) 2.44 9.6 22.7 23.1 22.6 0.29", "In 11 (6 O) 2.57 190 -115 -116 -122 0.88", "Ga 50 (6 O, was 4 O) 2.60 -20.6 -8.9 -9.0 -9.3 0.49", "Ga 33 (4 O) 2.68 -8.9 8.5 8.5 8.9 0.87", "O 155 (InGa2Zn, was InGaZn2) 2.77 -1.38 2.23 2.20 2.25 0.07", "O 107 (In3) 2.80 4.37 4.86 4.52 5.11 0.17", "O 99 (Ga2Zn) 2.81 -3.64 4.46 4.21 4.63 0.69", "O 133 (In2GaZn) 3.00 -1.99 -2.17 -2.09 -2.24 0.51", "In 21 (5 O, was 6 O) 3.02 173 207 205 216 0.10", "O 98 (InGa2, was InGa2Zn) 3.04 -2.06 3.36 3.07 3.65 0.31", "O 91 (In2Ga2, was InGa2) 3.32 3.05 -1.08 -1.06 -1.11 0.71", "O 90 (InGa3, was InGa2) 3.44 4.01 -2.05 -1.92 -2.18 0.80", "O 77 (In2Zn2, was In2Zn) 3.50 3.71 2.33 2.16 2.47 0.50", "O 132 (Ga3) 3.64 4.89 5.05 4.78 5.21 0.29", "O 96 (Ga2Zn) 3.76 5.14 6.12 5.83 6.26 0.90", "O 159 (InGa2Zn) 3.80 2.10 -1.93 -1.90 -1.95 0.76", "Ga 48 (5 O, was 4 O) 3.92 18.8 -15.8 -15.8 -16.3 0.98"]}, "run_times": ["r²SCAN ground state, with core levels and field gradients, in VASP, 2 runs (174 to 175 atoms): 723 to 748 s each on 16 vCPUs (AMD EPYC).", "LAK ground state, with core levels and field gradients, in VASP (175 atoms): 844 s on 16 vCPUs (AMD EPYC).", "HSE06 ground state, with core levels and field gradients, in VASP (175 atoms): 2,764 s on 16 vCPUs (Intel Xeon)."]}